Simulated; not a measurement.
{"formula": "Cs2PtCl3F", "space_group": "Amm2", "property": "Bader charges", "method": {"name": "r²SCAN+rVV10, with Bader's analysis of the density", "program": "our DFT code", "known_error": "In our tests on over 100 crystals, our DFT code's and VASP's mean charges of an element differed by 0.01 e in the median, and by about 0.3 e at most, in perchlorates, where our DFT code's match a calculation with all the electrons."}, "notes": ["A Bader charge is not an oxidation state: in a salt it's usually smaller, and in an alloy it also counts how the atoms share the space.", "Our own script averages the atoms' charges, and gives any maximum of the density on a bond between two like atoms of a non-metal or metalloid to those atoms.", "The values leave out spin–orbit coupling.", "The remaining notes are on the crystal's structure and ground state.", "In our tests on compounds of Rh, Ir, Pd, Pt or Au with oxygen or a halogen, the gap in r²SCAN+rVV10 was typically 30 to 50% narrower than HSE06's, which may itself be too wide.", "With spin–orbit coupling a gap in r²SCAN+rVV10 is usually too narrow, so it needn't be nearer the real one than the gap without."], "structure": {"cell": {"a": 4.439, "b": 9.257, "c": 10.671}, "sites": [["Cs", "4d", 0, 0.2166, 0], ["Pt", "2b", 0.5, 0, 0.252], ["Cl", "2b", 0.5, 0, 0.4654], ["Cl", "4e", 0.5, 0.2497, 0.2478], ["F", "2b", 0.5, 0, 0.0621]], "relaxed_in": "r²SCAN+rVV10", "starting_structure": "a calculated one from the Open Quantum Materials Database"}, "values": {"mean_charges_e": {"Cs": 0.88, "Pt": 0.66, "Cl": -0.56, "F": -0.73}, "mean_basin_volumes_Å3": {"Cs": 35.7, "Pt": 25.0, "Cl": 30.7, "F": 15.3}}, "ground_state": {"method": "r²SCAN+rVV10", "program": "our DFT code", "energy_above_hull_meV_per_atom": 54, "magnetic_order": "none"}, "notes_on_the_results": {"notes": ["The basins leave out 7% of the cell, where the density is under 0.001 electrons per bohr³."]}, "run_times": {"this_property": ["Our DFT code, r²SCAN+rVV10 single point with Bader charges (7 atoms, 168 k-points): 12 s on 4 vCPUs (AMD EPYC)."]}}